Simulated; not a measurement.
{"series": "A film of a wurtzite-type crystal (0001), 10 cation planes thick, at the polar bulk's lattice, between Pt(111) electrodes", "what_changes": "the film", "about": "These values are gathered from the members' own records, and the series may have further members that aren't given here. A pair of members is compared in the methods that have both. The methods disagree on it if two put it in opposite orders, each by more than any stated margin, and it's otherwise too close to tell if one is within that margin. Signs are counted likewise. A percentage is null where the mean size is within the margin. Agreement between methods doesn't show that they're right.", "quantities": [{"quantity": "the electron barrier at the top electrode, with the polarisation pointing towards it, with HSE06's band edges, in eV", "methods_and_checks": ["Each is a shorted, periodic stack at 0 K, relaxed in r²SCAN+rVV10 in VASP from one domain, with interfaces that the learned potential PET-MAD proposed. The other methods are single points on that structure. The electrodes are strained onto the film, by amounts and in cells that can differ between members. An alloy is one ordered arrangement. A stack with an electrode of pure Fe, Co or Ni has collinear spin, and any other has no spin, even if it's magnetic. A barrier is the distance from the Fermi level to the film's band edge, extrapolated to its outermost cations along the straight line of the electrostatic potential at its middle's atoms, whose slope is the field. In a polar (001) fluorite that line is fitted with a tail from each face, which falls to 31% a plane, so its field is the one that the middle would have without the faces' distortions. The values with HSE06's edges are r²SCAN+rVV10's, moved by HSE06's shift of the edge in the film's bulk, so for one bulk their changes are r²SCAN+rVV10's own. These ideal interfaces miss our marks against measured ones, which are rough, oxidised and full of defects. Our 52 barriers with HSE06's edges are a mean of 0.6 eV (28%) off, counting three that we couldn't calculate as wholly wrong, and their changes between electrodes 0.47 eV (94%), with 71% of signs right. In GaN the Fermi level always came out too near the valence band, by up to 1.2 eV. In our own tests, HSE06 in the whole stack differed from its edges alone by a mean of 0.15 eV, and by up to 0.7 (25%). An electrode twice as thick moved two stacks' barriers by up to 0.07 eV (3%), and Quantum ESPRESSO matched VASP's PBEsol barriers to a mean of 0.01 eV (under 1%). Faces of nearly the same energy can have very different barriers, and the search can miss a lower one. Between HfO₂, Hf₀.₅Zr₀.₅O₂ and ZrO₂ on one electrode, beyond the usual shift between those films, 30% of the barriers differed by over 0.25 eV (14% of their mean), and the worst by 2.5 eV, which can reverse the change on switching. So such a difference may come from the face that was found, and not from the film or electrode."], "members": [{"member": "AlN", "note": "Its cell has 25 Å², with an electrode strained by up to 3%. It has doubts on a distorted electrode.", "HSE06's edges on r²SCAN+rVV10's line-up": 3.61}, {"member": "Al₀.₆₇Sc₀.₃₃N", "note": "Its cell has 28 Å², with an electrode strained by up to 2%.", "HSE06's edges on r²SCAN+rVV10's line-up": 2.54}]}, {"quantity": "the electron barrier at the top electrode, with the polarisation pointing towards it, in eV", "methods_and_checks": ["Each is a shorted, periodic stack at 0 K, relaxed in r²SCAN+rVV10 in VASP from one domain, with interfaces that the learned potential PET-MAD proposed. The other methods are single points on that structure. The electrodes are strained onto the film, by amounts and in cells that can differ between members. An alloy is one ordered arrangement. A stack with an electrode of pure Fe, Co or Ni has collinear spin, and any other has no spin, even if it's magnetic. A barrier is the distance from the Fermi level to the film's band edge, extrapolated to its outermost cations along the straight line of the electrostatic potential at its middle's atoms, whose slope is the field. In a polar (001) fluorite that line is fitted with a tail from each face, which falls to 31% a plane, so its field is the one that the middle would have without the faces' distortions. These ideal interfaces miss our marks against measured ones, which are rough, oxidised and full of defects. Our 52 barriers with HSE06's edges are a mean of 0.6 eV (28%) off, counting three that we couldn't calculate as wholly wrong, and their changes between electrodes 0.47 eV (94%), with 71% of signs right. In GaN the Fermi level always came out too near the valence band, by up to 1.2 eV. In our own tests, HSE06 in the whole stack differed from its edges alone by a mean of 0.15 eV, and by up to 0.7 (25%). An electrode twice as thick moved two stacks' barriers by up to 0.07 eV (3%), and Quantum ESPRESSO matched VASP's PBEsol barriers to a mean of 0.01 eV (under 1%). Faces of nearly the same energy can have very different barriers, and the search can miss a lower one. Between HfO₂, Hf₀.₅Zr₀.₅O₂ and ZrO₂ on one electrode, beyond the usual shift between those films, 30% of the barriers differed by over 0.25 eV (14% of their mean), and the worst by 2.5 eV, which can reverse the change on switching. So such a difference may come from the face that was found, and not from the film or electrode."], "members": [{"member": "AlN", "note": "Its cell has 25 Å², with an electrode strained by up to 3%. It has doubts on a distorted electrode.", "r²SCAN+rVV10": 3.51, "PBEsol": 2.99, "LDA": 3.07, "RPBE": 3.06, "TASK": 4.43}, {"member": "Al₀.₆₇Sc₀.₃₃N", "note": "Its cell has 28 Å², with an electrode strained by up to 2%.", "r²SCAN+rVV10": 2.2, "PBEsol": 1.86, "LDA": 1.81, "RPBE": 1.96, "TASK": 2.71}], "agreement": {"margin": 0.05, "all methods": {"on_each_member's_sign": {"agree": 2, "disagree": 0}, "on_each_pair's_order": {"agree": 1, "disagree": 0}}, "PBEsol against r²SCAN+rVV10": {"on_each_member's_sign": {"agree": 2, "disagree": 0}, "on_each_pair's_order": {"agree": 1, "disagree": 0}, "mean_difference": -0.43, "mean_absolute_difference_as_percent_of_the_mean_size": 15.1, "mean_absolute_difference_in_changes_between_members_as_percent_of_their_mean_size": 13.7}, "LDA against r²SCAN+rVV10": {"on_each_member's_sign": {"agree": 2, "disagree": 0}, "on_each_pair's_order": {"agree": 1, "disagree": 0}, "mean_difference": -0.415, "mean_absolute_difference_as_percent_of_the_mean_size": 14.5, "mean_absolute_difference_in_changes_between_members_as_percent_of_their_mean_size": 3.8}, "RPBE against r²SCAN+rVV10": {"on_each_member's_sign": {"agree": 2, "disagree": 0}, "on_each_pair's_order": {"agree": 1, "disagree": 0}, "mean_difference": -0.345, "mean_absolute_difference_as_percent_of_the_mean_size": 12.1, "mean_absolute_difference_in_changes_between_members_as_percent_of_their_mean_size": 16.0}, "TASK against r²SCAN+rVV10": {"on_each_member's_sign": {"agree": 2, "disagree": 0}, "on_each_pair's_order": {"agree": 1, "disagree": 0}, "mean_difference": 0.715, "mean_absolute_difference_as_percent_of_the_mean_size": 25.0, "mean_absolute_difference_in_changes_between_members_as_percent_of_their_mean_size": 31.3}}}, {"quantity": "the electron barrier at the top electrode, with the polarisation pointing away from it, with HSE06's band edges, in eV", "methods_and_checks": ["Each is a shorted, periodic stack at 0 K, relaxed in r²SCAN+rVV10 in VASP from one domain, with interfaces that the learned potential PET-MAD proposed. The other methods are single points on that structure. The electrodes are strained onto the film, by amounts and in cells that can differ between members. An alloy is one ordered arrangement. A stack with an electrode of pure Fe, Co or Ni has collinear spin, and any other has no spin, even if it's magnetic. A barrier is the distance from the Fermi level to the film's band edge, extrapolated to its outermost cations along the straight line of the electrostatic potential at its middle's atoms, whose slope is the field. In a polar (001) fluorite that line is fitted with a tail from each face, which falls to 31% a plane, so its field is the one that the middle would have without the faces' distortions. The values with HSE06's edges are r²SCAN+rVV10's, moved by HSE06's shift of the edge in the film's bulk, so for one bulk their changes are r²SCAN+rVV10's own. These ideal interfaces miss our marks against measured ones, which are rough, oxidised and full of defects. Our 52 barriers with HSE06's edges are a mean of 0.6 eV (28%) off, counting three that we couldn't calculate as wholly wrong, and their changes between electrodes 0.47 eV (94%), with 71% of signs right. In GaN the Fermi level always came out too near the valence band, by up to 1.2 eV. In our own tests, HSE06 in the whole stack differed from its edges alone by a mean of 0.15 eV, and by up to 0.7 (25%). An electrode twice as thick moved two stacks' barriers by up to 0.07 eV (3%), and Quantum ESPRESSO matched VASP's PBEsol barriers to a mean of 0.01 eV (under 1%). Faces of nearly the same energy can have very different barriers, and the search can miss a lower one. Between HfO₂, Hf₀.₅Zr₀.₅O₂ and ZrO₂ on one electrode, beyond the usual shift between those films, 30% of the barriers differed by over 0.25 eV (14% of their mean), and the worst by 2.5 eV, which can reverse the change on switching. So such a difference may come from the face that was found, and not from the film or electrode."], "members": [{"member": "AlN", "note": "Its cell has 25 Å², with an electrode strained by up to 3%. It has doubts on a distorted electrode.", "HSE06's edges on r²SCAN+rVV10's line-up": 3.57}, {"member": "Al₀.₆₇Sc₀.₃₃N", "note": "Its cell has 28 Å², with an electrode strained by up to 2%.", "HSE06's edges on r²SCAN+rVV10's line-up": 2.22}]}, {"quantity": "the electron barrier at the top electrode, with the polarisation pointing away from it, in eV", "methods_and_checks": ["Each is a shorted, periodic stack at 0 K, relaxed in r²SCAN+rVV10 in VASP from one domain, with interfaces that the learned potential PET-MAD proposed. The other methods are single points on that structure. The electrodes are strained onto the film, by amounts and in cells that can differ between members. An alloy is one ordered arrangement. A stack with an electrode of pure Fe, Co or Ni has collinear spin, and any other has no spin, even if it's magnetic. A barrier is the distance from the Fermi level to the film's band edge, extrapolated to its outermost cations along the straight line of the electrostatic potential at its middle's atoms, whose slope is the field. In a polar (001) fluorite that line is fitted with a tail from each face, which falls to 31% a plane, so its field is the one that the middle would have without the faces' distortions. These ideal interfaces miss our marks against measured ones, which are rough, oxidised and full of defects. Our 52 barriers with HSE06's edges are a mean of 0.6 eV (28%) off, counting three that we couldn't calculate as wholly wrong, and their changes between electrodes 0.47 eV (94%), with 71% of signs right. In GaN the Fermi level always came out too near the valence band, by up to 1.2 eV. In our own tests, HSE06 in the whole stack differed from its edges alone by a mean of 0.15 eV, and by up to 0.7 (25%). An electrode twice as thick moved two stacks' barriers by up to 0.07 eV (3%), and Quantum ESPRESSO matched VASP's PBEsol barriers to a mean of 0.01 eV (under 1%). Faces of nearly the same energy can have very different barriers, and the search can miss a lower one. Between HfO₂, Hf₀.₅Zr₀.₅O₂ and ZrO₂ on one electrode, beyond the usual shift between those films, 30% of the barriers differed by over 0.25 eV (14% of their mean), and the worst by 2.5 eV, which can reverse the change on switching. So such a difference may come from the face that was found, and not from the film or electrode."], "members": [{"member": "AlN", "note": "Its cell has 25 Å², with an electrode strained by up to 3%. It has doubts on a distorted electrode.", "r²SCAN+rVV10": 3.48, "PBEsol": 2.96, "LDA": 3.08, "RPBE": 3.03, "TASK": 4.37}, {"member": "Al₀.₆₇Sc₀.₃₃N", "note": "Its cell has 28 Å², with an electrode strained by up to 2%.", "r²SCAN+rVV10": 1.88, "PBEsol": 1.56, "LDA": 1.53, "RPBE": 1.67, "TASK": 2.37}], "agreement": {"margin": 0.05, "all methods": {"on_each_member's_sign": {"agree": 2, "disagree": 0}, "on_each_pair's_order": {"agree": 1, "disagree": 0}}, "PBEsol against r²SCAN+rVV10": {"on_each_member's_sign": {"agree": 2, "disagree": 0}, "on_each_pair's_order": {"agree": 1, "disagree": 0}, "mean_difference": -0.42, "mean_absolute_difference_as_percent_of_the_mean_size": 15.7, "mean_absolute_difference_in_changes_between_members_as_percent_of_their_mean_size": 12.5}, "LDA against r²SCAN+rVV10": {"on_each_member's_sign": {"agree": 2, "disagree": 0}, "on_each_pair's_order": {"agree": 1, "disagree": 0}, "mean_difference": -0.375, "mean_absolute_difference_as_percent_of_the_mean_size": 14.0, "mean_absolute_difference_in_changes_between_members_as_percent_of_their_mean_size": 3.1}, "RPBE against r²SCAN+rVV10": {"on_each_member's_sign": {"agree": 2, "disagree": 0}, "on_each_pair's_order": {"agree": 1, "disagree": 0}, "mean_difference": -0.33, "mean_absolute_difference_as_percent_of_the_mean_size": 12.3, "mean_absolute_difference_in_changes_between_members_as_percent_of_their_mean_size": 15.0}, "TASK against r²SCAN+rVV10": {"on_each_member's_sign": {"agree": 2, "disagree": 0}, "on_each_pair's_order": {"agree": 1, "disagree": 0}, "mean_difference": 0.69, "mean_absolute_difference_as_percent_of_the_mean_size": 25.7, "mean_absolute_difference_in_changes_between_members_as_percent_of_their_mean_size": 25.0}}}, {"quantity": "the upward polarisation in the film's middle, as a share of the bulk's at the same strain, after relaxing from the upward state", "methods_and_checks": ["Each is a shorted, periodic stack at 0 K, relaxed in r²SCAN+rVV10 in VASP from one domain, with interfaces that the learned potential PET-MAD proposed. The other methods are single points on that structure. The electrodes are strained onto the film, by amounts and in cells that can differ between members. An alloy is one ordered arrangement. A stack with an electrode of pure Fe, Co or Ni has collinear spin, and any other has no spin, even if it's magnetic. The barriers' changes on switching also miss our mark. Eight are a mean of 0.7 eV (130%) from measured ones, which is worse than guessing no change. SrRuO₃'s screening length on BaTiO₃ is 2.1 and 3.4 times two measured ones. An electrode twice as thick moved two stacks' changes by 0.05 eV (14 and 10%). Faces of nearly the same energy can have very different barriers, and the search can miss a lower one. Between HfO₂, Hf₀.₅Zr₀.₅O₂ and ZrO₂ on one electrode, beyond the usual shift between those films, 30% of the barriers differed by over 0.25 eV (14% of their mean), and the worst by 2.5 eV, which can reverse the change on switching. So such a difference may come from the face that was found, and not from the film or electrode."], "members": [{"member": "AlN", "note": "Its cell has 25 Å², with an electrode strained by up to 3%. It has doubts on a distorted electrode.", "r²SCAN+rVV10": 1.0}, {"member": "Al₀.₆₇Sc₀.₃₃N", "note": "Its cell has 28 Å², with an electrode strained by up to 2%.", "r²SCAN+rVV10": 1.01}]}, {"quantity": "the top electrode's electron barrier with the polarisation pointing away from it, less that with it pointing towards it, in eV", "methods_and_checks": ["Each is a shorted, periodic stack at 0 K, relaxed in r²SCAN+rVV10 in VASP from one domain, with interfaces that the learned potential PET-MAD proposed. The other methods are single points on that structure. The electrodes are strained onto the film, by amounts and in cells that can differ between members. An alloy is one ordered arrangement. A stack with an electrode of pure Fe, Co or Ni has collinear spin, and any other has no spin, even if it's magnetic. A barrier is the distance from the Fermi level to the film's band edge, extrapolated to its outermost cations along the straight line of the electrostatic potential at its middle's atoms, whose slope is the field. In a polar (001) fluorite that line is fitted with a tail from each face, which falls to 31% a plane, so its field is the one that the middle would have without the faces' distortions. A cubic electrode on a perovskite starts from one registry in both polarities, and otherwise each polarity has its own lowest interfaces. A change in their bonding can outweigh the imperfect screening, and reverse the sign. The barriers' changes on switching also miss our mark. Eight are a mean of 0.7 eV (130%) from measured ones, which is worse than guessing no change. SrRuO₃'s screening length on BaTiO₃ is 2.1 and 3.4 times two measured ones. An electrode twice as thick moved two stacks' changes by 0.05 eV (14 and 10%). Faces of nearly the same energy can have very different barriers, and the search can miss a lower one. Between HfO₂, Hf₀.₅Zr₀.₅O₂ and ZrO₂ on one electrode, beyond the usual shift between those films, 30% of the barriers differed by over 0.25 eV (14% of their mean), and the worst by 2.5 eV, which can reverse the change on switching. So such a difference may come from the face that was found, and not from the film or electrode."], "members": [{"member": "AlN", "note": "Its cell has 25 Å², with an electrode strained by up to 3%. It has doubts on a distorted electrode.", "r²SCAN+rVV10": -0.04, "PBEsol": -0.02, "LDA": 0.01, "RPBE": -0.03, "TASK": -0.06}, {"member": "Al₀.₆₇Sc₀.₃₃N", "note": "Its cell has 28 Å², with an electrode strained by up to 2%.", "r²SCAN+rVV10": -0.32, "PBEsol": -0.3, "LDA": -0.28, "RPBE": -0.3, "TASK": -0.34}], "agreement": {"margin": 0.05, "all methods": {"on_each_member's_sign": {"agree": 1, "disagree": 0, "too_close_to_tell": 1}, "on_each_pair's_order": {"agree": 1, "disagree": 0}}, "PBEsol against r²SCAN+rVV10": {"on_each_member's_sign": {"agree": 1, "disagree": 0, "too_close_to_tell": 1}, "on_each_pair's_order": {"agree": 1, "disagree": 0}, "mean_difference": 0.02, "mean_absolute_difference_as_percent_of_the_mean_size": 11.1, "mean_absolute_difference_in_changes_between_members_as_percent_of_their_mean_size": 0.0}, "LDA against r²SCAN+rVV10": {"on_each_member's_sign": {"agree": 1, "disagree": 0, "too_close_to_tell": 1}, "on_each_pair's_order": {"agree": 1, "disagree": 0}, "mean_difference": 0.045, "mean_absolute_difference_as_percent_of_the_mean_size": 25.0, "mean_absolute_difference_in_changes_between_members_as_percent_of_their_mean_size": 3.6}, "RPBE against r²SCAN+rVV10": {"on_each_member's_sign": {"agree": 1, "disagree": 0, "too_close_to_tell": 1}, "on_each_pair's_order": {"agree": 1, "disagree": 0}, "mean_difference": 0.015, "mean_absolute_difference_as_percent_of_the_mean_size": 8.3, "mean_absolute_difference_in_changes_between_members_as_percent_of_their_mean_size": 3.6}, "TASK against r²SCAN+rVV10": {"on_each_member's_sign": {"agree": 1, "disagree": 0, "too_close_to_tell": 1}, "on_each_pair's_order": {"agree": 1, "disagree": 0}, "mean_difference": -0.02, "mean_absolute_difference_as_percent_of_the_mean_size": 11.1, "mean_absolute_difference_in_changes_between_members_as_percent_of_their_mean_size": 0.0}}}, {"quantity": "the top electrode's effective screening length, in Å", "methods_and_checks": ["Each is a shorted, periodic stack at 0 K, relaxed in r²SCAN+rVV10 in VASP from one domain, with interfaces that the learned potential PET-MAD proposed. The other methods are single points on that structure. The electrodes are strained onto the film, by amounts and in cells that can differ between members. An alloy is one ordered arrangement. A stack with an electrode of pure Fe, Co or Ni has collinear spin, and any other has no spin, even if it's magnetic. A barrier is the distance from the Fermi level to the film's band edge, extrapolated to its outermost cations along the straight line of the electrostatic potential at its middle's atoms, whose slope is the field. In a polar (001) fluorite that line is fitted with a tail from each face, which falls to 31% a plane, so its field is the one that the middle would have without the faces' distortions. The effective screening length is ε₀ times the barrier's change on switching, over the displacement field's. A cubic electrode on a perovskite starts from one registry in both polarities, and otherwise each polarity has its own lowest interfaces. A change in their bonding can outweigh the imperfect screening, and reverse the sign. The barriers' changes on switching also miss our mark. Eight are a mean of 0.7 eV (130%) from measured ones, which is worse than guessing no change. SrRuO₃'s screening length on BaTiO₃ is 2.1 and 3.4 times two measured ones. An electrode twice as thick moved two stacks' changes by 0.05 eV (14 and 10%). Faces of nearly the same energy can have very different barriers, and the search can miss a lower one. Between HfO₂, Hf₀.₅Zr₀.₅O₂ and ZrO₂ on one electrode, beyond the usual shift between those films, 30% of the barriers differed by over 0.25 eV (14% of their mean), and the worst by 2.5 eV, which can reverse the change on switching. So such a difference may come from the face that was found, and not from the film or electrode."], "members": [{"member": "AlN", "note": "Its cell has 25 Å², with an electrode strained by up to 3%. It has doubts on a distorted electrode.", "r²SCAN+rVV10": -0.001}, {"member": "Al₀.₆₇Sc₀.₃₃N", "note": "Its cell has 28 Å², with an electrode strained by up to 2%.", "r²SCAN+rVV10": -0.013}]}, {"quantity": "the field along the polarisation, in MV/cm", "methods_and_checks": ["Each is a shorted, periodic stack at 0 K, relaxed in r²SCAN+rVV10 in VASP from one domain, with interfaces that the learned potential PET-MAD proposed. The other methods are single points on that structure. The electrodes are strained onto the film, by amounts and in cells that can differ between members. An alloy is one ordered arrangement. A stack with an electrode of pure Fe, Co or Ni has collinear spin, and any other has no spin, even if it's magnetic. A barrier is the distance from the Fermi level to the film's band edge, extrapolated to its outermost cations along the straight line of the electrostatic potential at its middle's atoms, whose slope is the field. In a polar (001) fluorite that line is fitted with a tail from each face, which falls to 31% a plane, so its field is the one that the middle would have without the faces' distortions. A cubic electrode on a perovskite starts from one registry in both polarities, and otherwise each polarity has its own lowest interfaces. A change in their bonding can outweigh the imperfect screening, and reverse the sign. The barriers' changes on switching also miss our mark. Eight are a mean of 0.7 eV (130%) from measured ones, which is worse than guessing no change. SrRuO₃'s screening length on BaTiO₃ is 2.1 and 3.4 times two measured ones. An electrode twice as thick moved two stacks' changes by 0.05 eV (14 and 10%). Faces of nearly the same energy can have very different barriers, and the search can miss a lower one. Between HfO₂, Hf₀.₅Zr₀.₅O₂ and ZrO₂ on one electrode, beyond the usual shift between those films, 30% of the barriers differed by over 0.25 eV (14% of their mean), and the worst by 2.5 eV, which can reverse the change on switching. So such a difference may come from the face that was found, and not from the film or electrode."], "members": [{"member": "AlN", "note": "Its cell has 25 Å², with an electrode strained by up to 3%. It has doubts on a distorted electrode.", "r²SCAN+rVV10": 0.17, "PBEsol": 0.11, "LDA": -0.02, "RPBE": 0.13, "TASK": 0.25}, {"member": "Al₀.₆₇Sc₀.₃₃N", "note": "Its cell has 28 Å², with an electrode strained by up to 2%.", "r²SCAN+rVV10": 1.41, "PBEsol": 1.34, "LDA": 1.26, "RPBE": 1.32, "TASK": 1.5}], "agreement": {"margin": 0.3, "all methods": {"on_each_member's_sign": {"agree": 1, "disagree": 0, "too_close_to_tell": 1}, "on_each_pair's_order": {"agree": 1, "disagree": 0}}, "PBEsol against r²SCAN+rVV10": {"on_each_member's_sign": {"agree": 1, "disagree": 0, "too_close_to_tell": 1}, "on_each_pair's_order": {"agree": 1, "disagree": 0}, "mean_difference": -0.065, "mean_absolute_difference_as_percent_of_the_mean_size": 8.2, "mean_absolute_difference_in_changes_between_members_as_percent_of_their_mean_size": 0.8}, "LDA against r²SCAN+rVV10": {"on_each_member's_sign": {"agree": 1, "disagree": 0, "too_close_to_tell": 1}, "on_each_pair's_order": {"agree": 1, "disagree": 0}, "mean_difference": -0.17, "mean_absolute_difference_as_percent_of_the_mean_size": 21.5, "mean_absolute_difference_in_changes_between_members_as_percent_of_their_mean_size": 3.2}, "RPBE against r²SCAN+rVV10": {"on_each_member's_sign": {"agree": 1, "disagree": 0, "too_close_to_tell": 1}, "on_each_pair's_order": {"agree": 1, "disagree": 0}, "mean_difference": -0.065, "mean_absolute_difference_as_percent_of_the_mean_size": 8.2, "mean_absolute_difference_in_changes_between_members_as_percent_of_their_mean_size": 4.0}, "TASK against r²SCAN+rVV10": {"on_each_member's_sign": {"agree": 1, "disagree": 0, "too_close_to_tell": 1}, "on_each_pair's_order": {"agree": 1, "disagree": 0}, "mean_difference": 0.085, "mean_absolute_difference_as_percent_of_the_mean_size": 10.8, "mean_absolute_difference_in_changes_between_members_as_percent_of_their_mean_size": 0.8}}}]}